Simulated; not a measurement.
{"formula": "Sm3TlC", "space_group": "Pm-3m", "property": "surface energy and work function", "of": {"face": "(1 1 1)", "terminations": ["C, with Sm3Tl at 1.46 Å beneath it as cut", "Sm3Tl, with C at 1.45 Å beneath it as cut"]}, "method": {"name": "r²SCAN on a slab", "program": "our DFT code", "known_error": "In our r²SCAN tests, work functions were 0.2 eV too low on average and up to 0.7 (37 faces of 16 crystals), and five elements' mean surface energies within 21% of measurement; compounds' are untested."}, "notes": ["The surface stress is rough: in our test on one face of a metal, it went from 0.8 to 1.9 N/m with the mesh and the thickness.", "The cut breaks 13.6 Sm–Sm (3.56 Å), 13.6 Sm–Tl (3.56 Å) and 6.8 Sm–C (2.52 Å) bonds per nm², for the two new faces together.", "The slab's two sides differ, so its energy and stress are their means, and any pair of numbers is in the order of the terminations.", "The slab is bare and stoichiometric. A learned potential (PET-OMat) chose its cut and starting positions, from which r²SCAN relaxed it, with its middle held. A reconstruction may have been missed, and no other thickness was tried.", "The values leave out spin–orbit coupling.", "The remaining notes are on the crystal's structure and ground state.", "Sm is calculated as trivalent, with its 4f electrons held in the core, so their moment and levels are left out. Its PAW file is pslibrary's, regenerated with an added f projector that was set by agreement with VASP.", "The ground state's values with spin–orbit coupling are our DFT code's without it, plus the changes that VASP finds in r²SCAN, since our DFT code can't add it with our PAW files that hold 4f electrons in the core."], "caution": "Some of these results are doubtful; see the notes after them.", "structure": {"cell": {"a": 5.039}, "sites": [["Sm", "3c", 0, 0.5, 0.5], ["Tl", "1a", 0, 0, 0], ["C", "1b", 0.5, 0.5, 0.5]], "relaxed_in": "r²SCAN", "starting_structure": "a calculated one from the Materials Project", "slab": {"atoms": 25, "thickness_A": 14.5, "surface_cell": {"a": 7.13, "b": 7.13, "gamma": 60.0}}}, "values": {"mean_surface_energy_J_per_m2": 1.35, "work_function_eV": [3.02, 3.53], "mean_tensile_surface_stress_averaged_over_directions_N_per_m": 0.9, "outer_atoms_move_out_from_slab_middle_A": [{"C": -2.01}, {"Tl": -0.19, "Sm": -0.01}]}, "ground_state": {"method": "r²SCAN", "program": "our DFT code", "energy_above_hull_meV_per_atom": 0, "magnetic_order_without_4f_moments": "none"}, "notes_on_the_results": {"notes": ["Relaxing forms new Tl–C bonds of 2.35 Å.", "It moves C atoms by up to 2.0 Å, so the values are of a face that has rearranged, and may no longer end as it was cut.", "Another cut of this face, which the learned potential puts about as low or lower, wasn't calculated to the end or failed a check.", "The remaining notes are on the crystal's structure and ground state.", "The ground state's bands, in r²SCAN, touch or overlap only slightly, and that functional can close a real gap."]}, "run_times": {"this_property": ["The learned potential PET-OMat, first guess at the structure, which DFT may not use (5 atoms): 5 s on 4 vCPUs (AMD EPYC).", "The learned potential PET-OMat, screening and relaxations of candidate slabs, 3 runs (at most 112 atoms): from 37 s (1 face) to 2.4 min (7 faces) on 16 vCPUs, summing to 4.0 min.", "Our DFT code, r²SCAN relaxation in a fixed cell, 4 runs (cell with vacuum): from 28 s (15 atoms, 64 k-points, 4 steps) to 4.5 min (50 atoms, 18 k-points, 13 steps) on 16 vCPUs (Intel Xeon), summing to 6.8 min.", "Our DFT code, r²SCAN single point, 4 runs: from 36 s (5 atoms, 1,573 k-points) to 94 s (5 atoms, 1,672 k-points) on 4 vCPUs, summing to 4.9 min.", "Our DFT code, r²SCAN single point, 4 runs: from 37 s (10 atoms, 920 k-points) to 2.5 min (50 atoms, 40 k-points, cell with vacuum) on 16 vCPUs (Intel Xeon), summing to 5.0 min.", "Together these used 4.5 vCPU-hours.", "These runs were for 4 cuts of its faces together."]}}